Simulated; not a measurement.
{"formula": "V0.25Ru0.75O2", "space_group": "P4_2/mnm", "property": "random alloy", "of": {"alloy": "V1-xRuxO2", "x": 0.75}, "method": {"name": "r²SCAN+U (U = 1 eV on V) on a special quasirandom cell of 48 atoms, at 0 K and without the entropy of mixing", "program": "The DFT code, and icet 4.0 for the arrangement", "known_error": "We have no test on such alloys, and in our tests on eight alloys of two metals, the mixing energy missed the measured or fitted one by 17 meV per atom on average, and by 48 in Cu–Au."}, "notes": ["r²SCAN+U can choose the wrong magnetic order for an end member, or give one to a crystal that really has none.", "Spin–orbit coupling is left out, though it is strong on Ru, and can change or remove the moments, and with them the order and any gap.", "The cell holds only 4 V atoms, so it is a rough stand-in for a random alloy.", "The distances are means over each shared site's 6 nearest atoms.", "The formation energy is relative to hcp Ru, V's fitted energy and O₂'s fitted energy.", "Our list of phases has no other structure of this formula, so none was compared."], "caution": "Some of these results are doubtful; see the notes after them.", "structure": {"cell": {"a": 4.503, "c": 3.07}, "sites": [[{"V": 0.25, "Ru": 0.75}, "2a", 0, 0, 0], ["O", "4f", 0.3026, 0.3026, 0]], "relaxed_in": "r²SCAN+U", "starting_structure": "one between the relaxed VO2 and RuO2, both begun in the structure of VO2, which is a calculated one from the Materials Project"}, "values": {"mixing_energy_meV_per_atom": 14.4, "interaction_parameter_eV_per_shared_site": 0.23, "formation_energy_eV_per_atom": -1.569, "net_spin_moment_μB_per_atom": null, "mean_sizes_of_spin_moments_in_atomic_spheres_μB": {"Ru": 0.89, "V": 0.89}, "density_g_per_cm3": 6.43, "volume_Å3_per_atom": 10.37, "volume_above_vegards_law_percent": 0.4, "mean_nearest_neighbour_distances_Å": {"V–O": 1.94, "Ru–O": 1.97}}, "ground_state": {"method": "r²SCAN+U", "program": "dft", "energy_above_hull_meV_per_atom": 14}, "notes_on_the_results": {"notes": ["The cell has no gap in r²SCAN+U, so HSE06 wasn't run.", "The mixing energy takes the end members on the cell's own k-points, and would be 14.4 meV per atom with them on their usual meshes. In our tests on small cells of metals, the k-points left errors of up to 4 meV per atom in the mixing energy.", "The cell's spins were started in the ferrimagnetic order that was found for RuO2, but any on V as they lie in VO2, with its ions' orbitals filled as in the end members. No other start was tried, so a lower state may exist, and a real alloy's spins may be disordered. The mixing energy is taken from each end member's own lowest state, which for VO2 is ferromagnetic.", "The cell's net moment of 0.09 μB per atom doesn't count as a value, since it depends on how this one arrangement shares the atoms between the two directions of spin.", "The cell comes out as a metal with its U, which suits insulators: a U favours moments, and an order of charges or orbitals that would open a gap can be missed.", "A U can give moments to a compound with one d electron that really has none, as it does the metal SrVO₃, and VO₂, whose ions really pair. An end member here has similarly small moments, so the alloy's values may share that doubt.", "The structure is the supercell's average, in VO2's symmetry, and the atoms lie up to 0.05 Å from its sites. A learned potential took the relaxation's first steps, and DFT finished it."]}, "run_times": {"this_property": ["r²SCAN+U single point, 25 runs: from 2 s (6 atoms, 300 k-points, light settings) to 67 s (24 atoms, 100 k-points, spin-polarised, light settings) on 4 vCPUs, summing to 8.5 min.", "r²SCAN+U single point, 8 runs (spin-polarised): from 7 s (24 atoms, 80 k-points, light settings) to 69 s (24 atoms, 384 k-points) on 16 vCPUs (AMD EPYC), summing to 3.0 min.", "r²SCAN+U single point (48 atoms, 192 k-points, spin-polarised): 6.4 min on 32 vCPUs (AMD EPYC).", "r²SCAN+U search for the lowest filling of the orbitals, 2 runs (spin-polarised, light settings): 24 s (24 atoms, 18 k-points) and 33 s (6 atoms, 54 k-points) on 4 vCPUs (AMD EPYC).", "r²SCAN+U relaxation, 3 runs (6 atoms): from 16 s (648 k-points, 6 steps) to 26 s (300 k-points, spin-polarised, 7 steps) on 4 vCPUs (AMD EPYC), summing to 60 s.", "r²SCAN+U relaxation, 4 runs (spin-polarised): from 27 s (12 atoms, 160 k-points, 6 steps) to 13 min (48 atoms, 72 k-points, 4 steps) on 16 vCPUs (AMD EPYC), summing to 18 min.", "r²SCAN+U single point with band energies, 2 runs (12 atoms, 330 k-points, spin-polarised): 15 s (bands at 197 k-points) and 15 s (bands at 34 k-points) on 16 vCPUs (AMD EPYC).", "r²SCAN+U single point with band energies (12 atoms, 330 k-points, bands at 7 k-points, spin-polarised): 56 s on 4 vCPUs (AMD EPYC).", "The learned potential PET-MAD, first guess at the structure, which DFT may not use (24 atoms): 11 s on 4 vCPUs (Intel Xeon).", "r²SCAN single point, 8 runs: from 17 s (24 atoms, 112 k-points, light settings) to 3.5 min (24 atoms, 36 k-points, spin-polarised) on 4 vCPUs (AMD EPYC), summing to 9.2 min.", "r²SCAN single point, 56 runs (spin-polarised): from 14 s to 4.7 min (both of those: 24 atoms, 112 k-points, light settings) on 16 vCPUs, summing to 97 min.", "r²SCAN relaxation, 9 runs (24 atoms): from 17 s (72 k-points, 3 steps) to 2.9 min (144 k-points, spin-polarised, 8 steps) on 16 vCPUs, summing to 12 min.", "r²SCAN single point with band energies (6 atoms, 1,440 k-points, bands at 527 k-points, spin-polarised): 21 s on 16 vCPUs (Intel Xeon).", "The learned potential PET-OMat, relaxations of the shaken end members, with the choice of their supercell (48 atoms): 22 s on 4 vCPUs (Intel Xeon).", "icet and the learned potential PET-OMat, search for a special quasirandom structure, and its relaxation to start DFT from (48 atoms): 20 s on 4 vCPUs (Intel Xeon).", "r²SCAN+U relaxation, unconverged (48 atoms, 72 k-points, spin-polarised, 6 steps): 20 min on 16 vCPUs (AMD EPYC).", "Together these used 45 vCPU-hours.", "Its runs, timed or not, include those on its pure end members."]}}